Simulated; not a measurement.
{"title": "A matched pair for the selective deposition of HfO₂: HfCp(NMe₂)₃, with BuCCH as the inhibitor, on Cu(111) and on SiO₂", "precursor": "HfCp(NMe₂)₃ [(cyclopentadienyl)tris(dimethylamido)hafnium]", "inhibitor": "BuCCH [1-hexyne]", "co-reactant": "H₂O [water]", "series": ["Selective deposition: HfCp(NMe₂)₃ [(cyclopentadienyl)tris(dimethylamido)hafnium], after each inhibitor, on two surfaces. The first is bare Cu(111), and the second is amorphous SiO₂ with 4.1 OH per nm²"], "method": "Plane-wave PAW DFT, on periodic slabs. Learned potentials quenched any glass and proposed the poses and paths, and r²SCAN+rVV10 refined the lowest, so it gives the structures, bond lengths and charges. The other functionals' energies are single points on those structures, with hybrids only where the slab has a gap. A lower pose or path may exist, and only a few sorts of first reaction were searched. On a layer those were up to three sorts at what is left of the surface, and one attack on the inhibitor.", "known_errors": "Such calculations failed our test of whether they predict a measured selectivity. A kinetic rule, which we fixed beforehand, turned their energies into a call of growth on one surface, on the other, or with no selectivity. It was right for 22 of 50 published cases (44%), where always saying “no selectivity” is right for 25. Of the 25 selective cases it got 6 and had 3 backwards, and it called 9 of the other 25 selective. Where all the functionals agreed it was right for 19 of 38. On 24 further cases it got 11, as does that same guess. This tests the slabs, the energies and that rule together, and says nothing of any one energy's accuracy. The simpler comparisons of rates that are given here weren't tested themselves, and neither they nor the methods' agreement should be read as a forecast of whether or where a film grows. Each surface is one small, ideal patch, which is taken to stay as it is. A rate is that of the most reactive site that was found, however scarce, so a face with few such sites can seem as reactive as one with many. Steps, grain boundaries, dirt, later reactions, the precursor's decomposition in the gas and the growth of nuclei are left out, so a ratio of first steps' rates isn't a film's selectivity. This method's transition states missed our check against measurements: r²SCAN+rVV10 put 18 of 19, mostly of small molecules on silicon and metals, lower against the gas than experiments do, and was off by 0.38 eV on average (76% of their mean size, or 3.7 decades in a rate at 250 °C), and rev-vdW-DF2 by 0.30 eV (59%). A second check judged r²SCAN+rVV10's mean errors by pass marks that we fixed beforehand. Its measurements are mostly of small molecules, and its desorptions mostly of weakly bound ones, near 200 K. The 55 free-energy barriers to desorption from metals were 22% off, mostly too high, which passes, but is no better than guessing one value for all (rev-vdW-DF2 was 30% off, mostly too low, and misses). Without Au and Ag r²SCAN+rVV10's error is 32%, which would miss. The 31 on bare oxides and graphite were 18% off, which passes (rev-vdW-DF2 was 29% off, and misses). The 20 prefactors of desorption were 1.5 decades off, mostly too high, which only just passes, but is no better than guessing one value for all. The 16 free-energy barriers to a first reaction on metals were 26% off, mostly too low, which misses (rev-vdW-DF2 was 26% off, mostly too low, and misses). The 14 free-energy barriers to a layer's decomposition on metals were 51% off, mostly too high, which misses, and is no better than guessing one value for all (rev-vdW-DF2 was 50% off, and misses). The worst was four times too high, in a perfect layer that left its fragments no free site, and 3 more layers gave no value. The 10 chances that a precursor reacts at a collision were 4.2 decades off, too high in 8, which misses, and is no better than guessing one value for all (rev-vdW-DF2 was 4.0 decades off, too high in 8, and misses). About half of those references are our estimates from the dose that saturates a face, whereas the calculation is for its best site. The 12 chances that H₂ or CH₄ reacts at a collision with a metal were 1.6 decades off, too high in 12, which passes (rev-vdW-DF2 was 1.0 decades off, too high in 10, and passes). The 43 full layers' densities were 27% off, which misses. On metals the outcome was right for 42 of 43 molecules that react on heating, and 18 of 27 that leave whole, which misses. Another 5 of its slowest cases hadn't ended. No rate was checked for a precursor of Mo, Ru or Hf, on a native oxide, or for any precursor on a layer. The SiO₂ slab isn't in its lowest form. The values here count from the slab as it was prepared, unless they say otherwise.", "definitions": "Energies are electronic ones, in eV, with no zero-point term. A binding energy, a top and a reaction energy count from the surface and the molecule apart, and are negative where they lie lower. A reaction's top is its highest saddle, or what stands in for one, and its products may lie higher still. Its barrier is that top above the whole molecule's bound state, as it's given. No barrier was searched between that state and the gas or a path's start, so the desorption barrier is taken as the binding's size. A reaction's values are those of the site where its path was followed, and its product may lie lower at another. A table of the fastest reaction's rates takes each method's own fastest at each temperature. But on a layer each reaction's way in from the gas was followed too, and gives the top where it's the harder step. A layer's loss counts from the intact layer, with any co-reactant apart. It's that of one of the better-held molecules, so a weaker one may go sooner, and the last ones later. A method that has no value for it is given r²SCAN+rVV10's in the fates. Those and the uptakes are a freshly dosed layer's, before any co-reactant. A star marks what is bound to the surface, and ·H a molecule or ligand that has taken up a hydrogen.", "rates": {"about": "Rates are by transition-state theory, from each named method's energies on r²SCAN+rVV10's structures, with a value for each temperature. The spread is the range of the methods' logarithms. rev-vdW-DF2 and optB88-vdW are close kin, so their agreement shows little. Gases are ideal, with their translation, rigid rotation, symmetry number and spin. Calculated vibrations are r²SCAN+rVV10's harmonic ones, of the whole molecule and of the surface's light atoms that it engages. A small imaginary one counts as real, and any under 50 cm⁻¹ is raised to that. Estimated vibrations come from a rule of ours, which turns a gas's rigid motions into soft vibrations and is fitted to calculated ones, so their prefactors are only typical ones. On 919 calculated states, most of them outside that fit, it misses the free energy's thermal part by 12% on average (about 13-fold in a rate at 280 °C), and by far more with bulky ligands, so it's shifted to match a like calculated state where there is one. For a bulky precursor that is bonded or reacting on an insulator's layer, that shift instead comes from fits of ours to how tightly its structure is held, made on about 4,000 calculated states. With each face left out in turn, they miss those states' thermal part by 5% on average (about threefold in a rate at 250 °C). They're less sure in the most crowded states, and at a top that is no saddle. On a conductor's layer the same fits are used, and are less sure, since they were made on insulators. They're corrected there by half of their mean miss on the clean face, for that precursor or else for others. Every site is taken to cover 0.2 nm², to match the calculated one, to ignore its neighbours and to trap each molecule that strikes it while it's empty. Desorption follows from that by detailed balance. “At once” marks a constant over kT/h, about 10¹³ s⁻¹, where this theory fails and no spread is given. A reaction's rate is how fast an unreacted site is converted for good, if that were its only reaction. A product can fall back until its by-product leaves, or until a further step uses it up, which is assumed to take a second. Only the time that a site spends unreacted is counted, so a rate can exceed that step's. A layer's group that leaves as a molecule counts as lost only once it's in the gas. An H atom that splits off an arriving molecule on a metal is assumed not to return. The rate includes the wait for a molecule, so it can't exceed the collisions, and methods that all reach that limit may still differ on the barrier. Tunnelling, other conformers and a weakly bound molecule's free gliding are left out, so the spread isn't the whole error. These are single steps on an ideal face, and not rates of growth.", "celsius": [150, 250, 350], "pressures_Pa": {"precursor": 10, "inhibitor": 100, "co-reactant": 100}}, "surfaces": {"Cu(111)": {"is": "bare Cu(111)", "work_function_eV": {"r²SCAN+rVV10": 4.93}}, "SiO₂": {"is": "amorphous SiO₂ with 4.1 OH per nm²", "note": "This is one patch of 1.5 nm² of one glass, whose sites differ from each other and from other patches'. It has strained small rings, and hollows about 5 Å deep.", "slab's_band_edges_from_the_vacuum_eV": {"r²SCAN+rVV10": {"highest_filled": -8.15, "lowest_empty": -1.93}, "HSE06-D3(BJ)": {"highest_filled": -9.09, "lowest_empty": -1.75}}}}, "precursor_on_the_clean_surfaces": {"Cu(111)": {"cell": "0.88 nm², 64 atoms before the gas, 4×4 k-points and 510 eV", "doubts": ["Some of these results are doubtful; see the notes after them."], "whole_molecule": {"held_by": "3 bonds between its N and the face's Cu and 3 bonds between its Hf and the face's Cu", "shortest_distances_Å": {"its N to the face's Cu": 2.24, "its Hf to the face's Cu": 3.09}, "its_most_stretched_bond": "Hf–N, by 4%", "bader_charge_of_the_bound_molecule_e": 0.0, "binding_energy_eV": {"r²SCAN+rVV10": -1.37, "rev-vdW-DF2": -0.8, "optB88-vdW": -1.01, "spread": "0.57 eV (42%)"}, "vibrations": "calculated", "desorption": {"log10_prefactor_per_second_at_250_C": 21.4, "log10_rate_constant_per_second": {"r²SCAN+rVV10": [5.9, 8.9, 10.8], "rev-vdW-DF2": [12.6, "at once", "at once"], "optB88-vdW": [10.1, 12.3, "at once"], "spread": [6.7, null, null]}}}, "fastest_reaction_by_r²SCAN+rVV10_at_250_C": {"equation": "HfCp(NMe₂)₃ → C₁₁H₂₂HfN₃* + H*, by C–H scission", "doubts": ["Some of these results are doubtful; see the notes after them."], "sort": "scission of one of its C–H bonds", "lengths_at_its_top_Å": {"C–H, parting": 1.83}, "bader_charge_of_the_gas's_atoms_at_its_end_e": 0.03, "reaction_energy_eV": {"r²SCAN+rVV10": -0.87, "rev-vdW-DF2": -0.5, "optB88-vdW": -0.7, "spread": "0.37 eV (43%)"}, "vibrations": "calculated", "log10_prefactor_per_second_at_250_C": 15.0, "notes_on_the_results": {"doubts": ["By r²SCAN+rVV10 at 250 °C its H could return within a second, so its rate holds only if that H is carried off."]}}, "other_reactions": [{"equation": "HfCp(NMe₂)₃ → Hf(C₅H₅)(NMe₂)₂* + NMe₂*", "doubts": ["Some of these results are doubtful; see the notes after them."], "r²SCAN+rVV10": {"reaction_energy_eV": -1.3}, "notes_on_the_results": {"doubts": ["At 250 °C its product mostly falls back.", "On its path the molecule comes near its periodic image, so the values include that contact."]}}, {"equation": "HfCp(NMe₂)₃ → Hf(NMe₂)₃* + C₅H₅*", "doubts": ["Some of these results are doubtful; see the notes after them."], "r²SCAN+rVV10": {"reaction_energy_eV": -1.75}, "notes_on_the_results": {"doubts": ["Another proposed path, which might be lower, came to nothing in DFT.", "On its path the molecule comes near its periodic image, so the values include that contact.", "Its reaction energy is that of a lower form of the product, to which no way was calculated."]}}], "notes_on_the_results": {"doubts": ["The bound molecule comes within 2.3 Å of its periodic image, so its energy includes that contact."]}}, "SiO₂": {"doubts": ["Some of these results are doubtful; see the notes after them."], "whole_molecule": {"held_by": "1 hydrogen bond between its N and the face's H", "shortest_distances_Å": {"its N to the face's H": 1.6}, "its_most_stretched_bond": "Hf–N, by 5%", "bader_charge_of_the_bound_molecule_e": 0.15, "binding_energy_eV": {"r²SCAN+rVV10": -1.3, "rev-vdW-DF2": -1.15, "optB88-vdW": -1.51, "HSE06-D3(BJ)": -1.37, "ωB97M-V": -1.32, "spread": "0.36 eV (28%)"}, "vibrations": "calculated", "desorption": {"log10_prefactor_per_second_at_250_C": 20.6, "log10_rate_constant_per_second": {"r²SCAN+rVV10": [6.2, 9.0, 10.9], "rev-vdW-DF2": [8.0, 10.4, 12.0], "optB88-vdW": [3.7, 6.9, 9.1], "HSE06-D3(BJ)": [5.4, 8.3, 10.3], "ωB97M-V": [6.0, 8.8, 10.7], "spread": [4.3, 3.5, 2.9]}}}, "fastest_reaction_by_r²SCAN+rVV10_at_250_C": {"equation": "O–H* + HfCp(NMe₂)₃ → O–Hf(C₅H₅)(NMe₂)₂* + HNMe₂", "sort": "exchange of its NMe₂ with the face's O–H", "lengths_at_its_top_Å": {"O–H, parting": 1.85, "H–N, forming": 1.02, "Hf–O, forming": 2.92}, "reaction_energy_with_the_by_product_in_the_gas_eV": {"r²SCAN+rVV10": -1.74, "rev-vdW-DF2": -1.66, "optB88-vdW": -1.95, "HSE06-D3(BJ)": -1.9, "ωB97M-V": -1.85, "spread": "0.29 eV (17%)"}, "desorption_barrier_of_the_by_product_eV": {"r²SCAN+rVV10": 0.58, "rev-vdW-DF2": 0.46, "optB88-vdW": 0.57, "HSE06-D3(BJ)": 0.44, "ωB97M-V": 0.62, "spread": "0.18 eV (31%)"}, "vibrations": "calculated"}, "other_reactions": [{"equation": "O–H* + HfCp(NMe₂)₃ → O–Hf(NMe₂)₃* + CpH", "doubts": ["Some of these results are doubtful; see the notes after them."], "r²SCAN+rVV10": {"reaction_energy_with_the_by_product_in_the_gas_eV": -0.67}, "notes_on_the_results": {"doubts": ["Another proposed path, which might be lower, came to nothing in DFT."]}}], "notes_on_the_results": {"doubts": ["One of its paths starts from a minimum at about -1.8 eV in r²SCAN+rVV10, which lies below the bound molecule but wasn't counted as whole. A molecule that settles there is held more firmly, and may face higher barriers, than is given."]}}}, "inhibitor_on_the_clean_surfaces": {"Cu(111)": {"cell": "0.88 nm², 64 atoms before the gas, 4×4 k-points and 510 eV", "whole_molecule": {"held_by": "6 bonds between its C and the face's Cu", "shortest_distances_Å": {"its C to the face's Cu": 2.02}, "its_most_stretched_bond": "C–C, by 14%", "bader_charge_of_the_bound_molecule_e": -0.7, "binding_energy_eV": {"r²SCAN+rVV10": -2.04, "rev-vdW-DF2": -1.55, "optB88-vdW": -1.49, "spread": "0.55 eV (27%)"}, "vibrations": "calculated", "desorption": {"log10_prefactor_per_second_at_250_C": 18.9, "log10_rate_constant_per_second": {"r²SCAN+rVV10": [-4.9, -0.3, 2.8], "rev-vdW-DF2": [0.9, 4.4, 6.7], "optB88-vdW": [1.6, 5.0, 7.2], "spread": [6.5, 5.3, 4.4]}}}, "fastest_reaction_by_r²SCAN+rVV10_at_250_C": {"equation": "BuCCH → C₆H₉* + H*, by C–H scission", "doubts": ["Some of these results are doubtful; see the notes after them."], "sort": "scission of its C–H bond", "lengths_at_its_top_Å": {"C–H, parting": 1.55}, "bader_charge_of_the_gas's_atoms_at_its_end_e": -0.81, "vibrations": "calculated", "log10_prefactor_per_second_at_250_C": 14.2, "notes_on_the_results": {"doubts": ["By r²SCAN+rVV10 at 250 °C its H could return within a second, so its rate holds only if that H is carried off."]}}}, "SiO₂": {"whole_molecule": {"held_by": "no bond or hydrogen bond, going by distances", "shortest_distances_Å": {"its C to the face's H": 2.22}, "bader_charge_of_the_bound_molecule_e": 0.07, "binding_energy_eV": {"r²SCAN+rVV10": -0.96, "rev-vdW-DF2": -0.89, "optB88-vdW": -1.14, "HSE06-D3(BJ)": -1.02, "ωB97M-V": -0.97, "spread": "0.25 eV (26%)"}, "vibrations": "calculated", "desorption": {"log10_prefactor_per_second_at_250_C": 17.2, "log10_rate_constant_per_second": {"r²SCAN+rVV10": [7.2, 9.1, 10.4], "rev-vdW-DF2": [8.0, 9.8, 11.0], "optB88-vdW": [5.0, 7.3, 8.9], "HSE06-D3(BJ)": [6.4, 8.5, 9.9], "ωB97M-V": [7.0, 9.0, 10.3], "spread": [3.0, 2.5, 2.1]}}}, "fastest_reaction_by_r²SCAN+rVV10_at_250_C": {"equation": "O–H* + BuCCH → O–(BuCCH·H)*", "doubts": ["Some of these results are doubtful; see the notes after them."], "sort": "addition of the face's O–H across its C≡C bond", "lengths_at_its_top_Å": {"O–H, parting": 1.58, "H–C, forming": 1.16, "C–O, forming": 2.35}, "bader_charge_of_the_gas's_atoms_at_its_end_e": 0.61, "vibrations": "calculated", "log10_prefactor_per_second_at_250_C": 11.5, "notes_on_the_results": {"doubts": ["Its reaction energy is that of a lower form of the product, to which no way was calculated."]}}, "other_reactions": [{"equation": "BuCCH → C₆H₉* + H*, by C–H scission, opening one of the face's Si–O bonds", "doubts": ["Some of these results are doubtful; see the notes after them."], "notes_on_the_results": {"doubts": ["A stretch of its way has no located saddle, and a higher one may lie there.", "Its reaction energy is that of a lower form of the product, to which no way was calculated."]}}, {"equation": "BuCCH → C₆H₁₀(HO)*, with what it took from the face in brackets", "doubts": ["Some of these results are doubtful; see the notes after them."], "notes_on_the_results": {"doubts": ["Its reaction energy is that of a lower form of the product, to which no way was calculated."]}}]}}, "inhibitor_layers": {"Cu(111)": {"form": "a layer of C₆H₉ from BuCCH, held by C–Cu bonds (BuCCH → C₆H₉* + ½ H₂)", "molecules_in_the_cell": 9, "molecules_per_nm2": 6.1, "height_Å": 8.3, "bonds_to_the_face": {"C–Cu": {"for_each_molecule": 3.0, "mean_Å": 2.05}}, "share_of_the_face_hidden_from_above": 0.98, "widest_opening_from_above_Å": 0.3, "widest_opening_with_one_missing_Å": 2.9, "energy_of_adding_the_first_eV": {"r²SCAN+rVV10": -1.28, "rev-vdW-DF2": -0.9, "optB88-vdW": -0.93, "spread": "0.38 eV (30%)"}, "loss_by_H₂O": {"equation": "C₆H₉* + H₂O → BuCCH + OH*", "doubts": ["Some of these results are doubtful; see the notes after them."], "reaction_energy_with_the_by_product_in_the_gas_eV": {"r²SCAN+rVV10": 1.46, "rev-vdW-DF2": 1.41, "optB88-vdW": 1.59, "spread": "0.18 eV (12%)"}, "vibrations": "calculated", "log10_rate_per_molecule_per_second": {"r²SCAN+rVV10": [-9.1, -5.9, -3.8], "rev-vdW-DF2": [-8.5, -5.8, -4.5], "optB88-vdW": [-10.6, -7.2, -5.2], "spread": [2.1, 1.4, 1.4]}, "notes_on_the_results": {"doubts": ["This is of H₂O's binding. The face has rearranged under the bound molecule, in that 1 of its Cu–C bonds parted. The binding includes that, and no barrier to it was searched for."]}}}, "SiO₂": {"form": "a layer of C₆H₁₁ from BuCCH, held by C–O bonds, in place of some of the face's H (BuCCH + H* → C₆H₁₁*)", "molecules_in_the_cell": 5, "molecules_per_nm2": 3.4, "height_Å": 4.6, "bonds_to_the_face": {"C–O": {"for_each_molecule": 1.0, "mean_Å": 1.38}}, "share_of_the_face_hidden_from_above": 0.9, "widest_opening_from_above_Å": 2.2, "widest_opening_with_one_missing_Å": 3.0, "face's_protons_left_in_the_cell": {"O–H": 1}, "energy_of_adding_the_first_eV": {"r²SCAN+rVV10": -1.94, "rev-vdW-DF2": -1.84, "optB88-vdW": -2.04, "HSE06-D3(BJ)": -2.02, "ωB97M-V": -1.85, "spread": "0.20 eV (10%)"}, "notes_on_the_results": {"doubts": ["By r²SCAN+rVV10 this form wouldn't be taken up in 100 s at 100 Pa and then stay for a second, between 100 and 300 °C, so the layer may not form."]}}}, "precursor_on_a_full_layer": {"Cu(111)": {"note": "These take the layer as given, though r²SCAN+rVV10 doesn't show it to stay at 150 °C.", "cell": "1.48 nm², with 243 atoms in the slab and its layer, 2×2 k-points and a cutoff of 510 eV", "not_searched": ["No attack on the inhibitor was searched, since none of the usual sorts suits it and this precursor.", "The clean face's reaction HfCp(NMe₂)₃ → Hf(NMe₂)₃* + C₅H₅* wasn't searched here."], "whole_molecule": {"held_by": "no bond or hydrogen bond, going by distances", "shortest_distances_Å": {"its C to an inhibitor's H": 2.74}, "height_of_its_Hf_above_the_undisturbed_layer's_highest_heavy_atom_Å": 4.5, "bader_charge_of_the_bound_molecule_e": 0.01, "binding_energy_eV": {"r²SCAN+rVV10": -0.48, "rev-vdW-DF2": -0.42, "optB88-vdW": -0.66, "spread": "0.24 eV (50%)"}, "vibrations": "estimated", "desorption": {"log10_rate_constant_per_second": {"r²SCAN+rVV10": ["at once", "at once", "at once"], "rev-vdW-DF2": ["at once", "at once", "at once"], "optB88-vdW": [12.6, "at once", "at once"]}}}}, "SiO₂": "It wasn't calculated, since this layer isn't shown to stay at any of these temperatures, by any of the methods."}, "precursor_on_a_layer_with_one_molecule_missing": {"Cu(111)": {"note": "These take the layer as given, though r²SCAN+rVV10 doesn't show it to stay at 150 °C.", "cell": "1.48 nm², with 228 atoms in the slab and its layer, 2×2 k-points and a cutoff of 510 eV", "not_searched": ["No attack on the inhibitor was searched, since none of the usual sorts suits it and this precursor.", "The clean face's reaction HfCp(NMe₂)₃ → Hf(NMe₂)₃* + C₅H₅* wasn't searched here."], "whole_molecule": {"held_by": "no bond or hydrogen bond, going by distances", "shortest_distances_Å": {"its H to an inhibitor's H": 2.22}, "height_of_its_Hf_above_the_undisturbed_layer's_highest_heavy_atom_Å": 2.8, "bader_charge_of_the_bound_molecule_e": 0.01, "binding_energy_eV": {"r²SCAN+rVV10": -0.66, "rev-vdW-DF2": -0.61, "optB88-vdW": -0.94, "spread": "0.33 eV (50%)"}, "vibrations": "estimated", "desorption": {"log10_rate_constant_per_second": {"r²SCAN+rVV10": [12.6, "at once", "at once"], "rev-vdW-DF2": ["at once", "at once", "at once"], "optB88-vdW": [9.2, 11.1, 12.4]}}}}, "SiO₂": "It wasn't calculated, since this layer isn't shown to stay at any of these temperatures, by any of the methods."}, "comparison": {"about": "These are calculated steps on ideal slabs, and no forecast of whether or where a film grows, even where the methods agree. A rule that we built on such steps called 22 of 50 published cases of selective deposition rightly (44%), where always saying “no selectivity” gets 25. What follows comes from the same states as the rates above. The precursor's uptake is how often an empty site gains it for at least a second. Where the bound molecule stays that long, every collision is assumed to count, less any that a calculated saddle before that state turns back. Otherwise it's the collisions times the chance of its likeliest reaction that leaves its central atom there. It has a range where a product can fall back or carry that atom off, or where the whole molecule, if it ignored its neighbours, would fill most sites but leaves within a second, as the further step that uses that state up takes a second or no time. Where r²SCAN+rVV10 has a by-product leave within that second, its calculated exit is the further step, and gives no range. By our own criterion the inhibitor stays where a lone molecule takes the layer's form within 100 s at 100 Pa, and then can't return to the gas within a second. A form that loses an H to a metal, or an acidic one to a bare metallic nitride's N or a metal's adsorbed O (whose hop to the metal is assumed), stays instead unless it's over 0.2 eV uphill in free energy, with that H adsorbed or gone as H₂ at 0.1 Pa, and always where we lack the H's energy. The layer is then taken to be complete, unless heat removes one of its molecules, or takes one over the top of a scission on a metal (other than a β hydrogen's), within a second, which may only thin it, and the precursor then has no rate. Nor has it where a form that wouldn't last crosses such a top, or loses one of two fragments other than H, sooner than it returns to the gas. Otherwise, where no form stays the surface is taken to be clean, though a few molecules may still break there, and where only another form does, whose layer wasn't calculated, the precursor has no rate. A layer is full by our own cut-off on what a further molecule gains, and a missing molecule's site is as it was before the inhibitor came. Further bonds, cross-links and reactions of a molecule's leftover ligands are left out, and only a few sorts of loss were searched. A form that has given off a by-product is assumed not to return, though on a hydroxylated oxide it might, by taking a neighbouring OH's proton.", "the_inhibitor's_fate": {"Cu(111)": {"note": "These leave out its decomposition, which has no calculated rate.", "r²SCAN+rVV10": ["stays in another form", "stays unless it decomposes", "stays unless it decomposes"], "rev-vdW-DF2": ["reacts too slowly to stay", "stays unless it decomposes", "stays unless it decomposes"], "optB88-vdW": ["reacts too slowly to stay", "stays unless it decomposes", "stays unless it decomposes"]}, "SiO₂": {"r²SCAN+rVV10": ["reacts too slowly to stay", "reacts too slowly to stay", "reacts too slowly to stay"], "rev-vdW-DF2": ["reacts too slowly to stay", "reacts too slowly to stay", "reacts too slowly to stay"], "optB88-vdW": ["reacts too slowly to stay", "reacts too slowly to stay", "reacts too slowly to stay"], "HSE06-D3(BJ)": ["reacts too slowly to stay", "reacts too slowly to stay", "reacts too slowly to stay"], "ωB97M-V": ["reacts too slowly to stay", "reacts too slowly to stay", "reacts too slowly to stay"]}}, "log10_of_the_precursor's_uptake_on_Cu(111)_over_that_on_SiO₂": {"without the inhibitor": {"r²SCAN+rVV10": [0.0, -0.1, -0.8], "rev-vdW-DF2": [-1.6, -2.5, -3.1], "optB88-vdW": [-0.1, -0.8, -1.6], "spread": [1.6, 2.4, 2.3]}}, "at_250_C": {"the inhibitor": "By r²SCAN+rVV10, on Cu(111) the inhibitor stays unless it decomposes, and on SiO₂ it reacts too slowly to stay. On Cu(111) the layer's form lasts only if the H that it loses is carried off. On Cu(111) no rate is given for the layer's loss by heat.", "without the inhibitor": "By r²SCAN+rVV10, on Cu(111) the precursor is taken up by reacting (HfCp(NMe₂)₃ → C₁₁H₂₂HfN₃* + H*, by C–H scission), at about 10^4 s⁻¹. On Cu(111) that holds only if the H that it loses doesn't return, which is unlikely unless it reacts further, as the step is uphill in free energy even with that H gone as H₂. On SiO₂ the precursor is taken up by reacting (O–H* + HfCp(NMe₂)₃ → O–Hf(C₅H₅)(NMe₂)₂* + HNMe₂), at about 10^4 s⁻¹. Its calculated uptake is within tenfold on the two by r²SCAN+rVV10 and optB88-vdW, but at least tenfold faster on SiO₂ by rev-vdW-DF2. It's over 1 s⁻¹ on both by all 3 methods."}}, "run_times": {"about": "Measured hours of all the calculations that this pair draws on, most of which other records share. A card is a GPU.", "programs": ["dft", "dft", "PET-MAD-S 1.6.0", "dft-python", "simple-dftd3 1.7"], "r²SCAN+rVV10": {"core_hours": 2309.68, "card_hours": 0.39}, "rev-vdW-DF2": {"core_hours": 315.21}, "optB88-vdW": {"core_hours": 232.74}, "HSE06-D3(BJ)": {"core_hours": 17.15, "card_hours": 0.11}, "ωB97M-V": {"core_hours": 58.3, "card_hours": 0.22}, "searches, and other runs": {"core_hours": 841.98, "card_hours": 0.28}}}